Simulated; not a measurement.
{"formula": "LaMg11Ag", "space_group": "C2/m", "property": "surface energy and work function", "of": {"face": "(0 0 1)", "terminations": ["MgAg, with 2 Mg at 1.04 Å beneath it as cut", "2 Mg, with 2 Mg at 1.00 Å and LaMg2 at 2.59 Å beneath it as cut"]}, "method": {"name": "r²SCAN on a slab", "program": "dft", "known_error": "In our r²SCAN tests, work functions were 0.2 eV too low on average and up to 0.7 (37 faces of 16 crystals), and five elements' mean surface energies within 21% of measurement; compounds' are untested."}, "notes": ["The surface stress is rough: in our test on one face of a metal, it went from 0.8 to 1.9 N/m with the mesh and the thickness.", "The cut breaks 33.5 Mg–Mg (2.96 to 3.54 Å), 9.6 Mg–Ag (2.88 to 3.08 Å), 2.4 La–Ag (3.92 Å) and 2.4 La–Mg (3.88 Å) bonds per nm², for the two new faces together.", "The slab's two sides differ, so its energy and stress are their means, and any pair of numbers is in the order of the terminations.", "The slab is bare and stoichiometric. A learned potential (PET-OMat) chose its cut and starting positions, from which r²SCAN relaxed it, with its middle held. A reconstruction may have been missed, and no other thickness was tried."], "structure": {"cell": {"a": 5.746, "b": 14.529, "c": 7.755, "beta": 110.81}, "sites": [["La", "2a", 0, 0, 0], ["Mg", "2c", 0, 0, 0.5], ["Mg", "4e", 0.25, 0.25, 0], ["Mg", "8j", 0.1011, 0.3949, 0.2196], ["Mg", "8j", 0.1814, 0.1732, 0.3571], ["Ag", "2d", 0, 0.5, 0.5]], "relaxed_in": "r²SCAN", "starting_structure": "a calculated one from the Alexandria database", "slab": {"atoms": 26, "thickness_A": 14.5, "surface_cell": {"a": 5.75, "b": 7.81, "gamma": 111.6}}}, "values": {"mean_surface_energy_J_per_m2": 0.93, "work_function_eV": [3.67, 3.66], "mean_tensile_surface_stress_averaged_over_directions_N_per_m": 0.4, "outer_atoms_move_out_from_slab_middle_A": [{"Mg": 0.03, "Ag": -0.52}, {"Mg": -0.14}]}, "ground_state": {"method": "r²SCAN", "program": "dft", "energy_above_hull_meV_per_atom": 0, "magnetic_order": "none"}, "notes_on_the_results": {"notes": ["Another cut of this face gives 0.95 J/m², as the mean of its two sides.", "Another cut of this face gives 0.92 J/m²."]}, "run_times": {"this_property": ["The learned potential PET-OMat, first guess at the structure, which DFT may not use (13 atoms): 10 s on 4 vCPUs (AMD EPYC).", "The learned potential PET-OMat, screening and relaxations of candidate slabs, 3 runs (at most 112 atoms): from 65 s (1 face) to 5.6 min (13 faces) on 16 vCPUs, summing to 7.8 min.", "r²SCAN relaxation in a fixed cell, 7 runs (cell with vacuum): from 36 s (26 atoms, 49 k-points, 4 steps) to 2.2 min (39 atoms, 25 k-points, 4 steps) on 16 vCPUs, summing to 8.0 min.", "r²SCAN single point, 11 runs: from 19 s (13 atoms, 900 k-points) to 69 s (39 atoms, 49 k-points, cell with vacuum) on 16 vCPUs (AMD EPYC), summing to 7.5 min.", "Together these used 6.2 vCPU-hours.", "These runs were for 7 cuts of its faces together."]}}